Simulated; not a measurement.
{"formula": "YbS2", "space_group": "P-1", "property": "Bader charges", "method": {"name": "r²SCAN, with Bader's analysis of the density", "program": "our DFT code", "known_error": "In our tests on over 100 crystals, our DFT code's and VASP's mean charges of an element differed by 0.01 e in the median, and by about 0.3 e at most, in perchlorates, where our DFT code's match a calculation with all the electrons."}, "notes": ["Sites are numbered by element in the order of the structure's list, and are given only where an element's atoms differ by 0.05 e or more.", "A Bader charge is not an oxidation state: in a salt it's usually smaller, and in an alloy it also counts how the atoms share the space.", "Our own script averages the atoms' charges, and gives any maximum of the density on a bond between two like atoms of a non-metal or metalloid to those atoms.", "Electrons between the atoms, as in an electride, count as an atom's unless the density has a maximum there.", "The values leave out spin–orbit coupling.", "The remaining notes are on the crystal's structure and ground state.", "r²SCAN binds trivalent Yb too weakly, by about 0.6 eV for each Yb atom beyond its usual error, and divalent YbCl₂ by 0.4, in our tests against measurement. It also puts Yb's filled 4f levels too high, which narrows the gap of a compound of divalent Yb or closes it.", "r²SCAN can give a metal moments that are too large, or that the real one lacks, and can choose the wrong order."], "caution": "The crystal's structure or ground state is in some doubt; see the notes after the results.", "values": {"mean_charges_e": {"Yb": 1.75, "S": -0.88}, "charges_of_unlike_sites_e": {"S1": -0.8, "S2": -0.87, "S3": -0.86, "S4": -0.89, "S5": -0.87, "S6": -0.87, "S7": -0.73, "S8": -1.12}, "mean_basin_volumes_Å3": {"Yb": 15.1, "S": 24.3}}, "structure": {"cell": {"a": 7.78, "b": 8.106, "c": 9.097, "alpha": 70.22, "beta": 85.54, "gamma": 70.67}, "sites": [["Yb", "2i", 0.0579, 0.4777, 0.2841], ["Yb", "2i", 0.0689, 0.9612, 0.7816], ["Yb", "2i", 0.4367, 0.777, 0.4744], ["Yb", "2i", 0.4408, 0.2869, 0.9663], ["S", "2i", 0.1081, 0.5633, 0.9551], ["S", "2i", 0.1247, 0.0893, 0.4384], ["S", "2i", 0.2439, 0.0136, 0.0098], ["S", "2i", 0.2451, 0.5133, 0.5105], ["S", "2i", 0.2511, 0.7404, 0.2432], ["S", "2i", 0.2608, 0.2302, 0.7431], ["S", "2i", 0.3627, 0.1684, 0.3161], ["S", "2i", 0.3885, 0.6735, 0.7995]], "relaxed_in": "r²SCAN", "starting_structure": "a calculated one from the Materials Project"}, "ground_state": {"method": "r²SCAN", "program": "our DFT code", "energy_above_hull_meV_per_atom": 92, "magnetic_order": "ferromagnetic"}, "notes_on_the_results": {"notes": ["The remaining notes are on the crystal's structure and ground state.", "The crystal's relaxation began in space group C2/c with 6 atoms in the primitive cell, and didn't keep that symmetry.", "Another structure of this formula, one built by analogy with a form of LaS₂, in space group Pnma, lies 39 meV per atom below the crystal.", "With an open 4f shell on Yb, the crystal may really have a gap: in our tests r²SCAN left none in NaYbS₂, to which HSE06 gave 2.2 eV."]}, "run_times": {"this_property": ["Our DFT code, r²SCAN single point with Bader charges (24 atoms, 192 k-points, spin-polarised): 20 min on 16 vCPUs (AMD EPYC)."]}}